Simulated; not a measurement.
{"material": "amorphous SiO₂/largely crystalline HfO₂ with an oxide layer of B, at 3.6×10¹⁴ cations/cm²", "family": "thinner and thicker dipole layers between amorphous silica and largely crystalline hafnia", "design": {"dopant": "B", "codopant": null, "share": 50, "cations": 4}, "added_cations_1e14_per_cm2": {"B": 3.63}, "method": "Learned potentials made this structure. NEP89 quenched the two films, and PET-MAD relaxed them, and then, with every mass set to 25 u, melted the middle of the stack at 5000 K, held it at 3200 K for 4.5 ps, cooled it to 1400 K in 9 ps and then to 100 K, and relaxed it. r²SCAN at 500 eV (PAW, Γ point, dipole correction) then relaxed it for up to 12 steps, towards 0.12 eV/Å. Atoms tagged 0 stayed where the potentials put them, and those tagged 2 moved as one body. The undoped stacks' and crystalline oxides' values were calculated beforehand in the DFT code, with the same PAW files. A threshold shift is the vacuum step of a blank, which is the same stack with a layer of HfO₂, less this stack's. The blank's layer has as many cations as this one. What HSE06 adds to the blank is taken from a blank with eight. No cell was tested for whether bonds still join the silica to the hafnia.", "check_against_measurements": "At this dose the method failed its check. With La, Al and Y, mean shifts from the blank were 0.165 V off, where predicting no shift gives 0.166, though the three came out in the measured order. From the stack with no layer, which wasn't the check's zero, they were 0.05 V off. The measured values were interpolated or scaled from other doses, and the other elements and quantities are unchecked at this one. No measured shift was compared for B.", "limits": "There is no silicon channel, gate metal or fixed charge, and the layer was put at the interface by hand. The potentials have no explicit long-range electrostatics. PET-MAD's energies favour large dipoles more than r²SCAN's do, so it probably exaggerates differences between layers. The slab's free faces can set its gap. The melt's height is fixed by an assumed volume for each oxide, which the added thickness mostly repeats.", "note": "This is one small glass. Its step scatters from glass to glass by 0.6 to 1.2 V, depending on the layer, so only the mean of many is a prediction. A state's shares are as the DFT code divides it among the atoms, and another division would give other shares.", "zero_of_the_shifts": "The blank only adds HfO₂ to HfO₂, which should shift nothing, yet its vacuum step lies 0.21 ± 0.05 V from that of the stack with no layer, for an unknown cause. So the zero of these shifts is unsure by about that much, and those from the blank were mostly more negative than the measured ones. This layer's mean shift is negative from the blank and positive from the stack with no layer, so the calculation doesn't show which way it moves a threshold.", "threshold_shift_of_all_cells_V": {"mean": -0.098, "standard_error": 0.08, "cells": 127, "mean_from_the_stack_with_no_layer": 0.111}, "r2SCAN": {"vacuum_step_hafnia_less_silica_eV": -0.858, "slab_gap_eV": 4.044, "highest_filled_state_shares": {"O": 0.96, "Si": 0.0, "Hf": 0.04, "B": 0.0}, "lowest_empty_state_shares": {"O": 0.39, "Si": 0.01, "Hf": 0.6, "B": 0.0}, "threshold_shift_V": -0.513, "largest_force_left_eV_per_angstrom": 0.088, "dopants": {"B": {"effective_coordination_number": 3.18, "oxygen_bond_angstrom": 1.397, "share_of_its_oxygens_on_Si": 0.17, "share_of_its_oxygens_on_Hf": 1.0}}, "Si_O_Si_bridges": 42, "oxygens_on_one_Si": 12, "O_O_bonds": 0}, "structure_from_the_learned_potentials": {"cell_angstrom": [10.5, 10.5, 27.0], "elements": "O O O O O O O O O Si O O Si Si O Si Si Si O O O O O O O Si O O O O O Si O O O O O O O O O O Si Si Si O Si O O O Si O O O Si Si O O Si Si Si O Si O Si Si O O Si O Si Si O Hf O O O O O O O Hf Hf O O O Hf Hf O Hf O O O Hf Hf O Hf O O O Hf O O O O O O Hf O O O O Hf O O Hf O Hf Hf O O O O Hf O Hf O O O O O Hf O Hf Hf O Hf Hf O Hf O Hf O O O O B B B B O O O O", "tags": "1001000100101011101011011101100011011110001100100000001011101111101100002221211212211121211222111111121212112122211111221221121112222212212221221111111111", "positions_angstrom": [[2.34, 2.616, 10.056], [7.977, 2.748, 6.792], [0.426, 9.484, 7.374], [10.153, 9.485, 12.325], [2.584, 2.646, 5.664], [4.185, 0.449, 6.126], [9.515, 9.741, 5.187], [1.331, 5.706, 9.702], [2.039, 4.202, 7.691], [7.746, 1.691, 7.987], [1.798, 3.35, 12.501], [6.371, 1.012, 7.531], [3.254, 1.81, 9.035], [0.568, 9.525, 5.748], [7.363, 5.051, 12.699], [5.114, 4.431, 9.258], [10.431, 5.26, 10.531], [9.56, 9.828, 8.162], [6.358, 0.155, 10.106], [1.297, 8.131, 5.25], [5.082, 8.557, 10.531], [3.862, 0.43, 9.656], [8.597, 4.931, 5.55], [7.644, 8.578, 11.606], [7.582, 2.276, 9.505], [1.19, 2.682, 11.172], [0.085, 3.268, 6.162], [5.593, 6.878, 12.391], [5.257, 4.749, 10.841], [8.351, 9.051, 7.406], [9.152, 0.88, 7.992], [5.559, 10.349, 6.783], [3.896, 1.567, 12.973], [8.954, 5.896, 9.997], [2.138, 6.81, 7.426], [0.843, 1.118, 11.469], [9.485, 9.419, 9.749], [6.26, 2.265, 11.836], [10.484, 3.602, 10.587], [9.245, 4.48, 8.134], [2.243, 1.184, 7.817], [7.773, 6.522, 7.501], [6.013, 8.391, 11.881], [5.452, 5.448, 17.127], [9.147, 3.828, 6.626], [1.614, 5.299, 5.368], [5.219, 2.502, 13.055], [8.038, 7.598, 5.165], [1.598, 0.23, 5.415], [6.657, 4.666, 8.761], [1.607, 3.85, 6.172], [4.051, 5.562, 8.684], [10.165, 6.702, 6.53], [6.602, 9.758, 5.644], [7.132, 1.39, 10.785], [1.216, 6.734, 6.091], [2.221, 9.628, 12.984], [4.895, 4.148, 13.219], [5.074, 9.85, 9.555], [2.69, 1.112, 6.247], [5.837, 5.266, 12.261], [10.349, 5.697, 12.099], [8.886, 9.616, 11.268], [5.541, 9.568, 12.904], [0.873, 0.045, 12.663], [8.066, 5.465, 8.682], [4.509, 2.933, 8.843], [8.383, 0.657, 11.503], [8.619, 6.443, 6.129], [5.19, 9.317, 8.015], [2.451, 5.576, 8.439], [8.099, 9.102, 5.795], [5.565, 3.927, 20.018], [4.096, 7.428, 21.405], [2.8, 2.181, 21.78], [5.574, 10.442, 16.112], [5.242, 9.177, 21.831], [8.167, 2.45, 16.148], [0.678, 9.309, 15.138], [8.095, 3.929, 19.828], [0.653, 0.961, 16.38], [6.682, 5.677, 20.309], [1.431, 2.18, 20.305], [4.108, 1.976, 17.354], [0.59, 4.53, 14.839], [4.108, 8.334, 14.733], [1.432, 9.179, 20.303], [9.137, 5.143, 13.612], [10.493, 2.177, 21.832], [2.5, 0.473, 17.591], [4.236, 9.199, 17.589], [2.801, 9.182, 21.778], [2.799, 5.683, 21.779], [4.095, 0.427, 21.408], [8.055, 3.957, 17.551], [2.6, 6.284, 13.348], [2.917, 3.772, 17.727], [6.626, 8.892, 17.662], [1.647, 5.58, 18.075], [5.95, 4.101, 16.391], [3.021, 7.477, 17.76], [2.845, 7.429, 19.821], [1.987, 7.099, 16.103], [5.24, 5.677, 21.831], [3.033, 4.015, 15.78], [8.05, 5.68, 21.784], [6.866, 2.395, 18.216], [4.378, 10.493, 14.178], [0.315, 3.93, 20.019], [6.441, 7.599, 15.072], [0.316, 7.43, 20.018], [10.494, 9.179, 21.831], [9.346, 7.429, 21.411], [9.639, 7.157, 17.447], [10.024, 3.937, 17.13], [5.951, 1.982, 16.496], [10.48, 7.22, 14.561], [2.102, 7.929, 14.226], [4.094, 3.927, 21.409], [8.095, 0.429, 19.826], [8.581, 5.611, 15.662], [8.052, 2.181, 21.786], [8.097, 7.428, 19.826], [2.444, 4.454, 13.937], [6.875, 5.826, 17.896], [6.683, 2.179, 20.311], [1.792, 9.116, 18.133], [2.643, 0.118, 15.481], [4.236, 5.36, 18.164], [2.845, 0.429, 19.822], [5.567, 0.429, 20.018], [9.348, 0.428, 21.409], [0.317, 0.429, 20.015], [1.43, 5.681, 20.305], [0.237, 5.886, 16.499], [5.242, 2.178, 21.835], [6.683, 9.179, 20.308], [10.043, 2.614, 15.452], [5.569, 7.428, 20.017], [9.345, 3.928, 21.412], [8.051, 9.181, 21.783], [7.898, 7.556, 16.608], [2.843, 3.929, 19.824], [10.492, 5.679, 21.833], [1.709, 2.237, 18.227], [9.225, 3.213, 13.78], [5.141, 7.55, 15.25], [5.511, 9.487, 17.15], [1.131, 0.227, 15.268], [10.064, 8.478, 15.026], [5.764, 1.817, 14.449], [0.664, 0.934, 14.07], [4.706, 6.683, 16.291], [8.831, 8.809, 15.387]]}, "structure_after_r2SCAN": {"cell_angstrom": [10.5, 10.5, 27.0], "elements": "O O O O O O O O O Si O O Si Si O Si Si Si O O O O O O O Si O O O O O Si O O O O O O O O O O Si Si Si O Si O O O Si O O O Si Si O O Si Si Si O Si O Si Si O O Si O Si Si O Hf O O O O O O O Hf Hf O O O Hf Hf O Hf O O O Hf Hf O Hf O O O Hf O O O O O O Hf O O O O Hf O O Hf O Hf Hf O O O O Hf O Hf O O O O O Hf O Hf Hf O Hf Hf O Hf O Hf O O O O B B B B O O O O", "tags": "1001000100101011101011011101100011011110001100100000001011101111101100002221211212211121211222111111121212112122211111221221121112222212212221221111111111", "positions_angstrom": [[2.345, 2.622, 10.036], [7.977, 2.748, 6.792], [0.426, 9.484, 7.374], [10.12, 9.425, 12.275], [2.584, 2.646, 5.664], [4.185, 0.449, 6.126], [9.515, 9.741, 5.187], [1.336, 5.7, 9.696], [2.039, 4.202, 7.691], [7.746, 1.691, 7.987], [1.742, 3.244, 12.461], [6.371, 1.012, 7.531], [3.258, 1.806, 9.027], [0.568, 9.525, 5.748], [7.329, 5.027, 12.666], [5.11, 4.424, 9.232], [10.43, 5.242, 10.493], [9.56, 9.828, 8.162], [6.346, 0.14, 10.087], [1.297, 8.131, 5.25], [5.055, 8.529, 10.501], [3.851, 0.423, 9.65], [8.597, 4.931, 5.55], [7.63, 8.508, 11.536], [7.59, 2.27, 9.5], [1.147, 2.634, 11.102], [0.085, 3.268, 6.162], [5.575, 6.854, 12.373], [5.232, 4.734, 10.812], [8.351, 9.051, 7.406], [9.152, 0.88, 7.992], [5.559, 10.349, 6.783], [3.892, 1.494, 12.787], [8.956, 5.905, 9.983], [2.138, 6.81, 7.426], [0.782, 1.062, 11.332], [9.476, 9.395, 9.73], [6.269, 2.28, 11.783], [10.467, 3.585, 10.52], [9.245, 4.48, 8.134], [2.243, 1.184, 7.817], [7.773, 6.522, 7.501], [6.004, 8.354, 11.835], [5.45, 5.409, 16.931], [9.147, 3.828, 6.626], [1.614, 5.299, 5.368], [5.163, 2.475, 12.942], [8.038, 7.598, 5.165], [1.598, 0.23, 5.415], [6.657, 4.666, 8.761], [1.607, 3.85, 6.172], [4.051, 5.562, 8.684], [10.165, 6.702, 6.53], [6.602, 9.758, 5.644], [7.132, 1.369, 10.764], [1.216, 6.734, 6.091], [2.194, 9.578, 12.816], [4.842, 4.114, 13.149], [5.056, 9.84, 9.552], [2.69, 1.112, 6.247], [5.806, 5.241, 12.231], [10.363, 5.67, 12.057], [8.854, 9.57, 11.235], [5.583, 9.552, 12.837], [0.849, -0.008, 12.533], [8.066, 5.465, 8.682], [4.511, 2.926, 8.819], [8.352, 0.606, 11.495], [8.619, 6.443, 6.129], [5.19, 9.317, 8.015], [2.451, 5.576, 8.439], [8.099, 9.102, 5.795], [5.57, 3.892, 19.834], [4.101, 7.393, 21.221], [2.805, 2.146, 21.596], [5.621, 10.406, 16.011], [5.247, 9.142, 21.646], [8.164, 2.411, 15.974], [0.704, 9.265, 15.012], [8.1, 3.894, 19.644], [0.658, 0.909, 16.237], [6.687, 5.642, 20.124], [1.436, 2.146, 20.121], [4.121, 1.931, 17.213], [0.548, 4.522, 14.691], [4.109, 8.328, 14.6], [1.437, 9.144, 20.119], [9.125, 5.117, 13.55], [10.498, 2.142, 21.648], [2.495, 0.441, 17.435], [4.273, 9.112, 17.428], [2.806, 9.147, 21.593], [2.804, 5.649, 21.595], [4.1, 0.392, 21.224], [8.079, 3.942, 17.36], [2.612, 6.264, 13.177], [2.962, 3.703, 17.567], [6.661, 8.93, 17.643], [1.664, 5.54, 17.91], [5.937, 4.052, 16.217], [3.032, 7.424, 17.584], [2.85, 7.394, 19.636], [2.006, 7.03, 15.928], [5.245, 5.642, 21.646], [2.964, 3.948, 15.618], [8.055, 5.645, 21.6], [6.893, 2.376, 18.05], [4.391, 10.48, 14.077], [0.32, 3.895, 19.834], [6.46, 7.702, 15.077], [0.321, 7.395, 19.833], [10.499, 9.144, 21.646], [9.351, 7.394, 21.226], [9.68, 7.075, 17.354], [10.035, 3.866, 16.969], [5.982, 1.931, 16.368], [10.459, 7.186, 14.462], [2.11, 7.892, 14.064], [4.099, 3.892, 21.224], [8.101, 0.394, 19.642], [8.557, 5.554, 15.592], [8.057, 2.146, 21.601], [8.102, 7.393, 19.642], [2.389, 4.449, 13.8], [6.854, 5.804, 17.721], [6.688, 2.144, 20.126], [1.813, 9.072, 17.942], [2.652, 0.101, 15.32], [4.25, 5.33, 17.987], [2.85, 0.395, 19.638], [5.572, 0.394, 19.834], [9.353, 0.393, 21.225], [0.322, 0.394, 19.83], [1.436, 5.646, 20.12], [0.267, 5.837, 16.368], [5.247, 2.143, 21.651], [6.688, 9.144, 20.124], [10.038, 2.55, 15.3], [5.574, 7.393, 19.833], [9.35, 3.894, 21.228], [8.056, 9.147, 21.599], [7.92, 7.555, 16.622], [2.848, 3.894, 19.64], [10.498, 5.644, 21.649], [1.712, 2.211, 18.046], [9.229, 3.184, 13.638], [5.15, 7.566, 15.137], [5.544, 9.457, 17.045], [1.137, 0.181, 15.127], [10.079, 8.445, 14.951], [5.677, 1.787, 14.34], [0.654, 0.883, 13.932], [4.687, 6.601, 16.066], [8.871, 8.783, 15.385]]}, "run_times": ["melt and quench of 2 cells with the learned potential PET-MAD, 64 runs (154 atoms): 2,157 to 5,452 s each on 4 vCPUs (AMD EPYC, Intel Xeon).", "r²SCAN relaxation, 128 runs (154 atoms): 102 to 802 s each on 16 vCPUs (AMD EPYC, Intel Xeon).", "HSE06 single point, 4 runs (154 atoms): 323 to 417 s each on 16 vCPUs (AMD EPYC)."]}